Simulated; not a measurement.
{"series": "Loss of X from Mo(NtBu)2X2 as a radical, in the gas", "what_changes": "the ligand X", "about": "These values are gathered from the members' own records, and the series may have further members that aren't given here. A pair of members is compared in the methods that have both. The methods disagree on it if two put it in opposite orders, each by more than any stated margin, and it's otherwise too close to tell if one is within that margin. Signs are counted likewise. A percentage is null where the mean size is within the margin. Agreement between methods doesn't show that they're right.", "quantities": [{"quantity": "the reaction's enthalpy at 298 K, in kJ/mol", "methods_and_checks": ["Single points, in Gaussian bases, on PBE0-D3(BJ) structures, with shared vibrational and spin–orbit terms. CCSD(T) is in a triple-zeta basis, with MP2's correction to quadruple zeta. A member may never have been made. The check that follows covers only the members that are marked as within it. On 30 measured transition metals' bond enthalpies (nearly all to F, Cl or methyl, and none of them to Zr or Hf), ωB97M-V is off by a mean of 18 kJ/mol (4.8%), and passes the marks that were set beforehand."], "members": [{"member": "Mo(NtBu)2H2 (X = H)", "ωB97M-V": 301.2, "PBE0-D3(BJ)": 292.6, "r²SCAN-D4": 300.0, "ωB97M(2)": 305.6, "CCSD(T)": 305.5}, {"member": "Mo(NtBu)2Me2 (X = Me)", "note": "It's within the check.", "ωB97M-V": 289.0, "PBE0-D3(BJ)": 287.6, "r²SCAN-D4": 278.6, "ωB97M(2)": 296.3}, {"member": "Mo(NtBu)2Et2 (X = Et)", "note": "It's within the check.", "ωB97M-V": 256.6, "PBE0-D3(BJ)": 255.5, "r²SCAN-D4": 246.9, "ωB97M(2)": 266.7}, {"member": "Mo(NtBu)2F2 (X = F)", "note": "It's within the check.", "ωB97M-V": 521.7, "PBE0-D3(BJ)": 520.6, "r²SCAN-D4": 543.5, "ωB97M(2)": 528.6, "CCSD(T)": 519.7}, {"member": "Mo(NtBu)2Cl2 (X = Cl)", "note": "It's within the check.", "ωB97M-V": 400.8, "PBE0-D3(BJ)": 409.8, "r²SCAN-D4": 421.1, "ωB97M(2)": 415.1, "CCSD(T)": 402.0}, {"member": "Mo(NtBu)2Br2 (X = Br)", "note": "It's within the check.", "ωB97M-V": 332.4, "PBE0-D3(BJ)": 351.7, "r²SCAN-D4": 361.7, "ωB97M(2)": 360.7}, {"member": "Mo(NtBu)2I2 (X = I)", "note": "It's within the check.", "ωB97M-V": 266.0, "PBE0-D3(BJ)": 289.0, "r²SCAN-D4": 292.3, "ωB97M(2)": 301.4}, {"member": "Mo(NtBu)2(NH2)2 (X = NH2, amido)", "ωB97M-V": 347.5, "PBE0-D3(BJ)": 348.4, "r²SCAN-D4": 347.3, "ωB97M(2)": 357.3, "CCSD(T)": 348.9}, {"member": "Mo(NtBu)2(NMe2)2 (X = NMe2, dimethylamido)", "ωB97M-V": 300.7, "PBE0-D3(BJ)": 303.1, "r²SCAN-D4": 297.6, "ωB97M(2)": 318.1}, {"member": "Mo(NtBu)2(NEtMe)2 (X = NEtMe, ethylmethylamido)", "ωB97M-V": 301.1, "PBE0-D3(BJ)": 302.9, "r²SCAN-D4": 296.0, "ωB97M(2)": 318.8}, {"member": "Mo(NtBu)2(NEt2)2 (X = NEt2, diethylamido)", "ωB97M-V": 305.8, "PBE0-D3(BJ)": 305.7, "r²SCAN-D4": 298.2, "ωB97M(2)": 322.9}, {"member": "Mo(NtBu)2(OH)2 (X = OH, hydroxo)", "ωB97M-V": 419.3, "PBE0-D3(BJ)": 420.0, "r²SCAN-D4": 431.8, "ωB97M(2)": 431.2, "CCSD(T)": 423.2}, {"member": "Mo(NtBu)2(OEt)2 (X = OEt, ethoxo)", "ωB97M-V": 370.9, "PBE0-D3(BJ)": 369.0, "r²SCAN-D4": 375.6, "ωB97M(2)": 388.2}, {"member": "Mo(NtBu)2(OiPr)2 (X = OiPr, isopropoxo)", "ωB97M-V": 379.9, "PBE0-D3(BJ)": 378.0, "r²SCAN-D4": 383.7, "ωB97M(2)": 396.9}, {"member": "Mo(NtBu)2(OtBu)2 (X = OtBu, tert-butoxo)", "ωB97M-V": 384.5, "PBE0-D3(BJ)": 382.0, "r²SCAN-D4": 386.4, "ωB97M(2)": 400.0}, {"member": "Mo(NtBu)2(StBu)2 (X = StBu, tert-butanethiolato)", "ωB97M-V": 325.9, "PBE0-D3(BJ)": 335.7, "r²SCAN-D4": 336.2, "ωB97M(2)": 346.3}, {"member": "Mo(NtBu)2(Me-amd)2 (X = Me-amd, N,N'-dimethylacetamidinato)", "ωB97M-V": 276.1, "PBE0-D3(BJ)": 269.5, "r²SCAN-D4": 278.7, "ωB97M(2)": 306.8}], "agreement": {"margin": 4.0, "all methods": {"on_each_member's_sign": {"agree": 17, "disagree": 0}, "on_each_pair's_order": {"agree": 122, "disagree": 4, "too_close_to_tell": 10}}, "PBE0-D3(BJ) against ωB97M-V": {"on_each_member's_sign": {"agree": 17, "disagree": 0}, "on_each_pair's_order": {"agree": 126, "disagree": 1, "too_close_to_tell": 9}, "mean_difference": 2.45, "mean_absolute_difference_as_percent_of_the_mean_size": 1.6, "mean_absolute_difference_in_changes_between_members_as_percent_of_their_mean_size": 11.7}, "r²SCAN-D4 against ωB97M-V": {"on_each_member's_sign": {"agree": 17, "disagree": 0}, "on_each_pair's_order": {"agree": 124, "disagree": 3, "too_close_to_tell": 9}, "mean_difference": 5.66, "mean_absolute_difference_as_percent_of_the_mean_size": 3.0, "mean_absolute_difference_in_changes_between_members_as_percent_of_their_mean_size": 19.4}, "ωB97M(2) against ωB97M-V": {"on_each_member's_sign": {"agree": 17, "disagree": 0}, "on_each_pair's_order": {"agree": 128, "disagree": 2, "too_close_to_tell": 6}, "mean_difference": 16.6, "mean_absolute_difference_as_percent_of_the_mean_size": 4.9, "mean_absolute_difference_in_changes_between_members_as_percent_of_their_mean_size": 12.8}, "CCSD(T) against ωB97M-V": {"on_each_member's_sign": {"agree": 5, "disagree": 0}, "on_each_pair's_order": {"agree": 10, "disagree": 0}, "mean_difference": 1.76, "mean_absolute_difference_as_percent_of_the_mean_size": 0.6, "mean_absolute_difference_in_changes_between_members_as_percent_of_their_mean_size": 3.0}}}, {"quantity": "the length of the bond that breaks, in Å", "methods_and_checks": ["Relaxed in PBE0-D3(BJ), in the DFT code. On 33 measured gas-phase bond lengths, PBE0-D3(BJ) is off by a mean of 0.009 Å (0.5%), and passes the marks that were set beforehand."], "members": [{"member": "Mo(NtBu)2H2 (X = H)", "PBE0-D3(BJ)": 1.727}, {"member": "Mo(NtBu)2Me2 (X = Me)", "PBE0-D3(BJ)": 2.122}, {"member": "Mo(NtBu)2Et2 (X = Et)", "PBE0-D3(BJ)": 2.124}, {"member": "Mo(NtBu)2F2 (X = F)", "PBE0-D3(BJ)": 1.873}, {"member": "Mo(NtBu)2Cl2 (X = Cl)", "PBE0-D3(BJ)": 2.289}, {"member": "Mo(NtBu)2Br2 (X = Br)", "PBE0-D3(BJ)": 2.436}, {"member": "Mo(NtBu)2I2 (X = I)", "PBE0-D3(BJ)": 2.642}, {"member": "Mo(NtBu)2(NH2)2 (X = NH2, amido)", "PBE0-D3(BJ)": 1.961}, {"member": "Mo(NtBu)2(NMe2)2 (X = NMe2, dimethylamido)", "PBE0-D3(BJ)": 1.96}, {"member": "Mo(NtBu)2(NEtMe)2 (X = NEtMe, ethylmethylamido)", "PBE0-D3(BJ)": 1.96}, {"member": "Mo(NtBu)2(NEt2)2 (X = NEt2, diethylamido)", "PBE0-D3(BJ)": 1.97}, {"member": "Mo(NtBu)2(OH)2 (X = OH, hydroxo)", "PBE0-D3(BJ)": 1.909}, {"member": "Mo(NtBu)2(OEt)2 (X = OEt, ethoxo)", "PBE0-D3(BJ)": 1.889}, {"member": "Mo(NtBu)2(OiPr)2 (X = OiPr, isopropoxo)", "PBE0-D3(BJ)": 1.887}, {"member": "Mo(NtBu)2(OtBu)2 (X = OtBu, tert-butoxo)", "PBE0-D3(BJ)": 1.883}, {"member": "Mo(NtBu)2(StBu)2 (X = StBu, tert-butanethiolato)", "PBE0-D3(BJ)": 2.333}]}]}